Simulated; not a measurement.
{"formula": "C12HNF10", "space_group": "C2", "property": "spin–orbit splittings at the band edges", "method": {"name": "r²SCAN with spin–orbit coupling", "program": "dft", "known_error": "In our tests on 11 semiconductors with no atom heavier than tellurium, r²SCAN's split-off energies were typically 5% under the measured ones (in Carrier and Wei, arXiv:cond-mat/0403409), while its gaps are usually too narrow, and its spin splittings have had only one test against measurement (Sakano et al., arXiv:1205.3005)."}, "notes": ["The bands, and so the gap, were made self-consistent with spin–orbit coupling, with no atom moved.", "Coordinates of k are in the reciprocal axes of the conventional cell.", "The remaining notes are on the crystal's structure and ground state.", "In a crystal of molecules, the gap in r²SCAN+rVV10 was typically 35 to 45% narrower than by G₀W₀ in our tests."], "structure": {"cell": {"a": 20.983, "b": 5.926, "c": 4.289, "beta": 103.38}, "sites": [["C", "4c", 0.0566, 0, 0.9597], ["C", "4c", 0.0793, 0.793, 0.0967], ["C", "4c", 0.0957, 0.1087, 0.7832], ["C", "4c", 0.1369, 0.6973, 0.0534], ["C", "4c", 0.1538, 0.0169, 0.7413], ["C", "4c", 0.1743, 0.8082, 0.8739], ["H", "2a", 0, 0.2748, 0], ["N", "2a", 0, 0.1044, 0], ["F", "4c", 0.0458, 0.683, 0.2804], ["F", "4c", 0.076, 0.3087, 0.6497], ["F", "4c", 0.1567, 0.5001, 0.1899], ["F", "4c", 0.1889, 0.1249, 0.5671], ["F", "4c", 0.2289, 0.7152, 0.8261]], "relaxed_in": "r²SCAN+rVV10", "starting_structure": "a measured one from the Crystallography Open Database"}, "values": {"r²SCAN_gap_without_the_coupling_eV": 2.93, "r²SCAN_gap_with_the_coupling_eV": 2.93, "valence_top_at": "zone-boundary point k = (1, 0, −0.5)", "conduction_bottom_at": "Γ", "valence_spin_splitting_meV": 0, "valence_spin_splitting_coefficient_α_eV_Å": "under 0.05", "conduction_spin_splitting_meV": 0, "conduction_spin_splitting_coefficient_α_eV_Å": "under 0.05"}, "ground_state": {"method": "r²SCAN+rVV10", "program": "dft", "energy_above_hull_meV_per_atom": 331, "magnetic_order": "none"}, "notes_on_the_results": {"notes": ["Without the coupling, neither edge is a threefold level that lies clear of the other bands, so no split-off energy is given.", "Spins at the valence edge: the band's two branches lie within 1 meV of each other. Near the zone-boundary point k = (1, 0, −0.5) they have no splitting that is linear in k, or one with a coefficient under 0.05 eV Å.", "Spins at the conduction edge: the band's two branches lie within 1 meV of each other. Near Γ they have no splitting that is linear in k, or one with a coefficient under 0.05 eV Å.", "The remaining notes are on the crystal's structure and ground state.", "Its volume ends 6% smaller than in the measured structure from which it began. The calculation leaves out thermal and zero-point expansion."]}, "run_times": {"this_property": ["r²SCAN single point (24 atoms, 40 k-points): 22 s on 4 vCPUs (Intel Xeon).", "r²SCAN single point (24 atoms, 160 k-points): 11 s on 16 vCPUs (AMD EPYC).", "r²SCAN single point with band energies (24 atoms, 40 k-points, bands at 77 k-points): 8 s on 16 vCPUs (AMD EPYC).", "r²SCAN single point with band energies (24 atoms, 40 k-points, bands at 19 k-points): 31 s on 4 vCPUs (Intel Xeon).", "r²SCAN+SOC single point with band energies (24 atoms, 40 k-points, with a search for the band edges over many further k-points): 33 s on 16 vCPUs (AMD EPYC).", "Together these used 17 vCPU-minutes."]}}